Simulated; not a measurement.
{"formula": "CrH2C4PO4", "space_group": "Cmce", "property": "phonon spectrum", "method": {"name": "harmonic phonons by finite displacements in r²SCAN+rVV10", "program": "The DFT code for the forces and phonopy 4.13 for the interpolation, with our own scripts for the force constants and sums", "known_error": "In our tests of r²SCAN on insulators without moments, the highest optical frequency at Γ, without any longitudinal shift, was typically 1.3% from the measured one (91 crystals) and the entropy at 298 K 1.2% (62), with nine in ten within about 6 and 4%, but one soft polar mode was 30% too low."}, "notes": ["The force constants are from frozen waves at 6 distinct wavevectors, on a superlattice that is at least 16 Å across.", "The LO–TO splitting is from Born charges and ε∞ found by perturbation theory with r²SCAN.", "The sums over the modes are given whether or not the crystal survives to each temperature, and leave out anharmonicity and thermal expansion.", "The low modes, which move whole molecules or free atoms against one another, weren't tested against measurement.", "An instability between the calculated wavevectors could be missed, as could a weak one to a uniform strain.", "The Debye temperature is that of a Debye spectrum with the same mean frequency, and can lie far from the usual one, which rests on the sound waves.", "The dispersion's lines are in the reciprocal axes of the conventional cell, and run from Γ up to the wave that doubles the primitive cell. A point with * is interpolated, which is least sure for the lowest branches, and can make a real mode imaginary. At ζ = 0 the longitudinal modes have their shift for that direction. Only the lowest and the highest modes are listed, and … stands for the rest.", "Wavevectors q are in the reciprocal axes of the conventional cell.", "The remaining notes are on the crystal's structure and ground state.", "In a crystal of molecules, the gap in r²SCAN+rVV10 was typically 35 to 45% narrower than by G₀W₀ in our tests."], "structure": {"cell": {"a": 12.115, "b": 11.292, "c": 9.523}, "sites": [["Cr", "8d", 0.1208, 0, 0], ["H", "8f", 0, 0.1713, 0.2271], ["H", "8f", 0, 0.2567, 0.0239], ["C", "16g", 0.1222, 0.0734, 0.8232], ["C", "16g", 0.2323, 0.1, 0.0628], ["P", "8f", 0, 0.1427, 0.0832], ["O", "16g", 0.1267, 0.1162, 0.7139], ["O", "16g", 0.1967, 0.1585, 0.3972]], "relaxed_in": "r²SCAN+rVV10", "starting_structure": "a measured one from the Crystallography Open Database"}, "values": {"has_imaginary_modes": false, "highest_frequency_cm-1": 2472, "optical_frequencies_at_gamma_cm-1": [46, 51, 53, 62, 64, 64, 69, 70, 74, 78, 84, 84, 87, 89, 95, 98, 98, 100, 104, 104, 111, 115, 116, 116, 116, 122, 123, 124, 127, 127, 128, 133, 137, 143, 143, 145, 146, 149, 154, 159, 166, 173, 181, 192, 195, 290, 291, 300, 300, 361, 362, 376, 377, 422, 422, 428, 429, 431, 433, 435, 435, 435, 440, 442, 444, 451, 451, 453, 455, 493, 497, 497, 497, 505, 506, 507, 511, 515, 518, 519, 523, 550, 555, 556, 557, 559, 560, 562, 563, 579, 583, 585, 585, 594, 602, 611, 617, 635, 637, 666, 667, 671, 676, 679, 684, 686, 689, 696, 698, 702, 704, 718, 718, 1121, 1124, 1126, 1128, 1945, 1966, 1970, 1985, 1985, 1986, 1991, 1992, 1999, 2012, 2014, 2026, 2042, 2049, 2090, 2102, 2451, 2451, 2453, 2453, 2471, 2471, 2472, 2472], "frequencies_at_zone_boundary_cm-1": {"q = (0, 0, 1/2)": [31, 31, 33, 33, 51, 51, 62, 62, 69, 69, 75, 75, 78, 78, 83, 83, 91, 91, 96, 96, 102, 102, 107, 107, 114, 114, 116, 116, 119, 119, 127, 127, 128, 128, 140, 140, 140, 140, 146, 146, 153, 153, 163, 163, 178, 178, 194, 194, 290, 290, 300, 300, 362, 362, 377, 377, 422, 422, 428, 428, 431, 431, 435, 435, 438, 438, 443, 443, 451, 451, 454, 454, 494, 494, 497, 497, 506, 506, 510, 510, 517, 517, 522, 522, 553, 553, 557, 557, 559, 559, 563, 563, 581, 581, 585, 585, 598, 598, 614, 614, 636, 636, 669, 669, 676, 676, 684, 684, 690, 690, 697, 697, 703, 703, 718, 718, 1124, 1124, 1126, 1126, 1957, 1957, 1985, 1985, 1985, 1985, 1995, 1995, 2016, 2016, 2038, 2038, 2045, 2045, 2098, 2098, 2452, 2452, 2452, 2452, 2472, 2472, 2472, 2472], "q = (1/2, 1/2, 0)": [35, 35, 40, 40, 55, 55, 62, 62, 67, 67, 69, 69, 78, 78, 80, 80, 90, 90, 105, 105, 107, 107, 110, 110, 110, 110, 114, 114, 117, 117, 128, 128, 132, 132, 133, 133, 138, 138, 145, 145, 162, 162, 164, 164, 173, 173, 194, 194, 290, 290, 303, 303, 361, 361, 377, 377, 423, 423, 428, 428, 431, 431, 435, 435, 436, 436, 444, 444, 451, 451, 453, 453, 496, 496, 497, 497, 505, 505, 510, 510, 516, 516, 521, 521, 553, 553, 557, 557, 559, 559, 563, 563, 581, 581, 585, 585, 596, 596, 614, 614, 637, 637, 670, 670, 674, 674, 683, 683, 693, 693, 701, 701, 705, 705, 718, 718, 1123, 1123, 1129, 1129, 1952, 1952, 1980, 1980, 1992, 1992, 2002, 2002, 2007, 2007, 2018, 2018, 2061, 2061, 2098, 2098, 2451, 2451, 2453, 2453, 2471, 2471, 2472, 2472], "q = (1, 0, 0)": [35, 43, 48, 50, 50, 55, 56, 60, 69, 71, 73, 74, 75, 75, 82, 83, 87, 92, 94, 96, 97, 102, 105, 106, 110, 111, 125, 126, 127, 128, 128, 132, 132, 133, 135, 135, 140, 140, 140, 145, 146, 151, 166, 166, 172, 180, 194, 195, 289, 290, 301, 305, 361, 362, 377, 377, 422, 424, 426, 428, 431, 433, 434, 434, 437, 439, 441, 447, 451, 452, 452, 453, 493, 495, 496, 501, 505, 506, 508, 510, 515, 518, 520, 521, 553, 554, 556, 556, 559, 561, 563, 565, 580, 581, 585, 586, 592, 593, 609, 619, 635, 637, 667, 671, 676, 683, 683, 684, 685, 695, 697, 702, 703, 711, 718, 718, 1121, 1125, 1127, 1131, 1945, 1965, 1971, 1982, 1988, 1991, 1998, 2000, 2004, 2006, 2024, 2032, 2042, 2071, 2100, 2101, 2451, 2451, 2452, 2453, 2471, 2471, 2472, 2472], "q = (1/2, 1/2, 1/2)": [41, 41, 43, 43, 56, 56, 62, 62, 64, 64, 71, 71, 74, 74, 84, 84, 87, 87, 102, 102, 106, 106, 107, 107, 110, 110, 116, 116, 117, 117, 128, 128, 129, 129, 133, 133, 137, 137, 149, 149, 162, 162, 164, 164, 173, 173, 193, 193, 290, 290, 302, 302, 362, 362, 377, 377, 423, 423, 428, 428, 432, 432, 434, 434, 438, 438, 444, 444, 452, 452, 452, 452, 496, 496, 497, 497, 506, 506, 509, 509, 516, 516, 521, 521, 554, 554, 557, 557, 557, 557, 563, 563, 581, 581, 585, 585, 596, 596, 617, 617, 636, 636, 665, 665, 675, 675, 683, 683, 691, 691, 702, 702, 704, 704, 718, 718, 1124, 1124, 1127, 1127, 1960, 1960, 1976, 1976, 1992, 1992, 1998, 1998, 2014, 2014, 2019, 2019, 2055, 2055, 2099, 2099, 2452, 2452, 2452, 2452, 2472, 2472, 2472, 2472], "q = (1, 0, 1/2)": [46, 46, 53, 53, 57, 57, 60, 60, 64, 64, 66, 66, 80, 80, 84, 84, 87, 87, 95, 95, 98, 98, 109, 109, 116, 116, 117, 117, 123, 123, 131, 131, 132, 132, 138, 138, 138, 138, 146, 146, 148, 148, 167, 167, 177, 177, 194, 194, 289, 289, 303, 303, 361, 361, 377, 377, 423, 423, 427, 427, 431, 431, 435, 435, 437, 437, 444, 444, 451, 451, 453, 453, 495, 495, 497, 497, 506, 506, 509, 509, 516, 516, 521, 521, 556, 556, 556, 556, 557, 557, 564, 564, 581, 581, 586, 586, 593, 593, 614, 614, 636, 636, 673, 673, 677, 677, 684, 684, 689, 689, 699, 699, 706, 706, 718, 718, 1124, 1124, 1128, 1128, 1954, 1954, 1985, 1985, 1986, 1986, 2003, 2003, 2006, 2006, 2021, 2021, 2056, 2056, 2101, 2101, 2452, 2452, 2452, 2452, 2472, 2472, 2472, 2472]}, "dispersion_cm-1": {"(ζ, 0, 0)": {"ζ = 0": [0, 0, 0, 46, 51, 53, 62, 64, 64, 69, 70, 74, 78, 84, 84, 87, 89, 95, "…", 2453, 2471, 2471, 2472, 2472], "ζ = 1/2*": [23, 26, 44, 48, 49, 50, 58, 67, 69, 69, 70, 76, 77, 77, 80, "…", 2453, 2471, 2471, 2472, 2472], "ζ = 1": [35, 43, 48, 50, 50, 55, 56, 60, 69, 71, 73, 74, 75, 75, 82, "…", 2453, 2471, 2471, 2472, 2472]}, "(0, ζ, 0)": {"ζ = 0": [0, 0, 0, 46, 51, 53, 62, 64, 64, 69, 70, 74, 78, 84, 84, 87, 89, "…", 2453, 2471, 2472, 2472, 2472], "ζ = 1/2*": [27, 29, 42, 46, 54, 54, 61, 61, 65, 69, 71, 71, 73, 76, 80, "…", 2453, 2453, 2471, 2471, 2472, 2472], "ζ = 1": [35, 43, 48, 50, 50, 55, 56, 60, 69, 71, 73, 74, 75, 75, 82, "…", 2453, 2471, 2471, 2472, 2472]}, "(0, 0, ζ)": {"ζ = 0": [0, 0, 0, 46, 51, 53, 62, 64, 64, 69, 70, 74, 78, 84, 84, 87, 89, 95, "…", 2453, 2471, 2471, 2472, 2472], "ζ = 1/4*": [17, 17, 28, 42, 45, 60, 62, 65, 65, 66, 71, 76, 78, 81, 85, "…", 2453, 2471, 2472, 2472, 2472], "ζ = 1/2": [31, 31, 33, 33, 51, 51, 62, 62, 69, 69, 75, 75, 78, 78, 83, 83, 91, 91, 96, 96, 102, 102, 107, 107, 114, 114, 116, 116, 119, 119, "…", 2098, 2098, 2452, 2452, 2452, 2452, 2472, 2472, 2472, 2472]}}, "density_of_states": {"bin_width_cm-1": 200, "percent_of_modes": [33, 6, 29, 13, 0, 3, 0, 0, 0, 5, 6, 0, 6]}, "mean_frequency_cm-1": 678, "mean_frequency_by_element_cm-1": {"Cr": 394, "H": 1279, "C": 759, "P": 313, "O": 458}, "debye_temperature_of_the_mean_frequency_K": 1300, "widest_gap_cm-1": 814, "branch_groups": [{"branches": 46, "range_cm-1": [0, 181], "kinetic_energy_percent": {"O": 64, "C": 15, "P": 11}}, {"branches": 2, "range_cm-1": [192, 196], "kinetic_energy_percent": {"Cr": 38, "O": 32, "C": 21}}, {"branches": 2, "range_cm-1": [288, 291], "kinetic_energy_percent": {"P": 68, "Cr": 15}}, {"branches": 2, "range_cm-1": [300, 310], "kinetic_energy_percent": {"P": 64, "O": 10}}, {"branches": 2, "range_cm-1": [361, 362], "kinetic_energy_percent": {"P": 84}}, {"branches": 2, "range_cm-1": [376, 377], "kinetic_energy_percent": {"P": 61, "C": 16, "O": 13}}, {"branches": 16, "range_cm-1": [422, 455], "kinetic_energy_percent": {"C": 65, "O": 32}}, {"branches": 12, "range_cm-1": [493, 523], "kinetic_energy_percent": {"C": 47, "O": 29, "Cr": 20}}, {"branches": 8, "range_cm-1": [550, 565], "kinetic_energy_percent": {"C": 87, "O": 12}}, {"branches": 4, "range_cm-1": [579, 586], "kinetic_energy_percent": {"H": 70, "C": 18}}, {"branches": 2, "range_cm-1": [592, 602], "kinetic_energy_percent": {"C": 44, "H": 42}}, {"branches": 2, "range_cm-1": [609, 619], "kinetic_energy_percent": {"H": 53, "C": 35}}, {"branches": 2, "range_cm-1": [635, 638], "kinetic_energy_percent": {"H": 96}}, {"branches": 14, "range_cm-1": [665, 720], "kinetic_energy_percent": {"C": 38, "H": 27, "Cr": 27}}, {"branches": 4, "range_cm-1": [1121, 1131], "kinetic_energy_percent": {"H": 97}}, {"branches": 16, "range_cm-1": [1945, 2102], "kinetic_energy_percent": {"C": 59, "O": 41}}, {"branches": 4, "range_cm-1": [2451, 2453], "kinetic_energy_percent": {"H": 97}}, {"branches": 4, "range_cm-1": [2471, 2472], "kinetic_energy_percent": {"H": 96}}], "zero_point_energy_meV_per_atom": 126.0, "vibrational_free_energy_meV_per_atom": {"50 K": 126, "100 K": 123, "200 K": 113, "298 K": 97, "600 K": 19, "1000 K": -132}, "vibrational_entropy_J_per_K_mol_atoms": {"50 K": 2.4, "100 K": 6.4, "200 K": 12.9, "298 K": 18.4, "600 K": 30.7, "1000 K": 41.3}, "isochoric_heat_capacity_J_per_K_mol_atoms": {"50 K": 4.1, "100 K": 7.3, "200 K": 12.1, "298 K": 15.3, "600 K": 19.6, "1000 K": 22.0}, "isochoric_specific_heat_at_298_K_J_per_g_K": 0.93, "mean_on_site_force_constant_N_per_m": {"Cr": 682, "H": 140, "C": 703, "P": 409, "O": 580}, "rms_displacement_along_one_axis_at_298_K_Å": {"Cr": 0.129, "H": 0.227, "C": 0.153, "P": 0.146, "O": 0.2}, "rms_displacement_along_one_axis_at_0_K_Å": {"Cr": 0.047, "H": 0.153, "C": 0.068, "P": 0.06, "O": 0.087}, "rms_displacement_by_axis_at_298_K_Å": {"Cr": {"a": 0.123, "b": 0.133, "c": 0.132}, "H": {"a": 0.245, "b": 0.203, "c": 0.231}, "C": {"a": 0.143, "b": 0.164, "c": 0.151}, "P": {"a": 0.144, "b": 0.135, "c": 0.159}, "O": {"a": 0.188, "b": 0.225, "c": 0.185}}}, "ground_state": {"method": "r²SCAN+rVV10", "program": "dft", "energy_above_hull_meV_per_atom": 687, "magnetic_order": "none"}, "notes_on_the_results": {"notes": ["The optical frequencies at Γ are without the shift of the longitudinal modes, which takes none above the highest.", "The zone's boundary is listed only where a wave doubles the cell. The softest mode there has 34% of its kinetic energy on O, 26% on Cr, 23% on C and 16% on P, and moves the atoms mostly along a.", "The remaining notes are on the crystal's structure and ground state.", "Its volume ends 6% smaller than in the measured structure from which it began. The calculation leaves out thermal and zero-point expansion."]}, "run_times": {"this_property": ["r²SCAN+rVV10 single point, 175 runs: from 22 s (48 atoms, 4×4×4 k-mesh) to 4.0 min (96 atoms, 32 k-points) on 16 vCPUs, summing to 4.1 h.", "r²SCAN DFPT permittivity and Born charges with their ground state (48 atoms, 32 k-points, further k-points of its own for the field's response): 55 s on 16 vCPUs (Intel Xeon).", "phonopy, phonon spectrum and thermal properties from given force constants (48 atoms): 12 s on 4 vCPUs (AMD EPYC).", "phonopy, phonon density of states from given force constants (48 atoms): 4 s on 4 vCPUs (AMD EPYC).", "phonopy, phonon dispersion from given force constants (48 atoms): 3 s on 4 vCPUs (AMD EPYC).", "Together these used 65 vCPU-hours."]}}